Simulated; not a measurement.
{"formula": "RbCd4P3", "space_group": "R-3m", "property": "band gap", "method": {"name": "HSE06, without phonons or spin–orbit coupling, but for the values that name the coupling", "program": "dft", "known_error": "In our tests on 27 semiconductors to which it gave under 1 eV, HSE06 missed the measured gap by 0.2 eV on average."}, "notes": ["The change that spin–orbit coupling makes to the gap is from HSE06 made self-consistent with it."], "caution": "The crystal's structure or ground state is in some doubt; see the notes after the results.", "values": {"band_gap_eV": 0.6, "gap_type": "direct", "valence_top_at": "Γ", "conduction_bottom_at": "Γ", "least_direct_gap_eV": 0.6, "band_gap_with_spin_orbit_eV": 0.57, "least_direct_gap_with_spin_orbit_eV": 0.57}, "structure": {"cell": {"a": 4.355, "c": 36.353}, "sites": [["Rb", "3a", 0, 0, 0], ["Cd", "6c", 0, 0, 0.1973], ["Cd", "6c", 0, 0, 0.4119], ["P", "3b", 0, 0, 0.5], ["P", "6c", 0, 0, 0.2681]], "relaxed_in": "r²SCAN+rVV10", "starting_structure": "a calculated one, made by putting other elements into a structure from the Materials Project or the Crystallography Open Database and relaxing it with the learned potential PET-OMat"}, "ground_state": {"method": "r²SCAN+rVV10", "program": "dft", "energy_above_hull_meV_per_atom": 0, "band_gap_eV": 0.27, "magnetic_order": "none"}, "notes_on_the_results": {"notes": ["The remaining notes are on the crystal's structure and ground state.", "Learned potentials relaxed some other structures of this formula and put them higher, and DFT didn't calculate them, so one may still be lower."]}, "run_times": {"this_property": ["HSE06 single point with band energies, 2 runs (8 atoms, 100 k-points): 16 s (bands at 1 k-point) and 19 s (bands at 3 k-points) on 16 vCPUs (AMD EPYC).", "r²SCAN+SOC single point with band energies (8 atoms, 100 k-points, with a search for the band edges over many further k-points): 14 s on 16 vCPUs (Intel Xeon).", "HSE06+SOC single point (8 atoms, 100 k-points): 4.2 min on 16 vCPUs (Intel Xeon).", "HSE06+SOC single point with band energies (8 atoms, 100 k-points, bands at 3 k-points): 3.6 min on 32 vCPUs (Intel Xeon).", "r²SCAN single point, 2 runs (8 atoms): 8 s (64 k-points) and 8 s (196 k-points) on 4 vCPUs (Intel Xeon).", "r²SCAN single point with band energies, 2 runs (8 atoms, 121 k-points): 6 s (bands at 3 k-points) and 14 s (bands at 88 k-points) on 4 vCPUs (Intel Xeon 6975P-C).", "Together these used 3.3 vCPU-hours."]}}